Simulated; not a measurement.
{"formula": "KV2O4(IO3)3", "space_group": "Ima2", "property": "the paramagnet's gap, local moments and mass enhancement, from its d electrons' repulsion", "method": {"name": "DFT+DMFT, starting from the crystal as relaxed in r²SCAN", "program": "w2dynamics 1.1.5; Quantum ESPRESSO 7.5; TRIQS 4.0.2", "settings": {"double_counting": "following", "bands": "pbesol", "kelvin": 600, "anion_u": true}, "run_in": "PBEsol+DMFT at 600 K", "by_quantity": ["band gap: PBEsol+DMFT at 600 K, paramagnetic"], "in_general": "Dynamical mean-field theory solves open d shells' density–density repulsion by quantum Monte Carlo, without magnetic order, spin–orbit coupling or correlations between atoms. It starts from DFT, with a fixed U lowering anions' p levels. U is from linear response (±0.5 eV), and J 70% of the atom's. Gaps are mostly within 1 eV of measurement (Fe₂O₃'s is nearly doubled), γ within about threefold. Some Mott insulators stay metallic. This calculation starts from PBEsol's bands. In our tests its gaps on r²SCAN's and PBEsol's bands differed by up to about 0.8 eV, either way. On r²SCAN's its γ was lower in 9 of 10 metals, typically by 15%, and so further below measurement in 8. On r²SCAN's bands over a third of the high-spin oxides of Mn, Fe and Co didn't settle, and so got no values. On PBEsol's, the fluoride MnF₂'s gap is 2 to 4 eV too narrow. Quantum ESPRESSO gives the bands and U. TRIQS gives the orbitals and lattice sums, and w2dynamics the Monte Carlo, which TRIQS repeats. Our own scripts run the loop, fit the self-energy, and derive gaps, masses and γ.", "caveats": ["A broad band may give none, though it holds many states. The gap is found from a self-energy that is continued from imaginary frequencies, so gaps that differ by under about 0.4 eV may differ only by noise.", "Hund's coupling, the double counting and the use of a U on anions were chosen here to suit measured gaps, masses and heat capacities, perhaps including this crystal's."]}, "values": {"paramagnet's_state_by_DMFT_(insulator_semimetal_bad_metal_damped_metal_or_Fermi_liquid)": "insulator", "paramagnet's_gap_by_DMFT_in_eV": 1.9, "magnetic_ions'_share_of_the_states_at_the_poorer_edge_of_the_gap_by_DMFT_taken_as_0_if_there_is_no_gap_or_a_wide_band_sets_it_in_%": 0, "mass_enhancement_by_DMFT": null, "electronic_heat_capacity_coefficient_γ_by_DMFT_per_formula_unit_in_mJ/(mol_K²)": null, "paramagnet's_largest_lasting_local_moment_along_one_axis_by_DMFT_in_μB": 0.0, "largest_instantaneous_local_moment_along_one_axis_by_DMFT_in_μB": 1.47}, "structure": {"cell": {"a": 13.806, "b": 10.267, "c": 8.093}, "sites": [["K", "4b", 0.25, 0.1064, 0.0047], ["V", "8c", 0.129, 0.017, 0.4594], ["I", "4b", 0.25, 0.7199, 0.2141], ["I", "8c", 0.0113, 0.2457, 0.2268], ["O", "4a", 0, 0, 0.5043], ["O", "4b", 0.25, 0.5191, 0.8795], ["O", "4b", 0.25, 0.6525, 0.4179], ["O", "8c", 0.0408, 0.1581, 0.9037], ["O", "8c", 0.1005, 0.11, 0.2551], ["O", "8c", 0.0973, 0.6597, 0.7982], ["O", "8c", 0.1496, 0.6175, 0.1309], ["O", "8c", 0.1531, 0.141, 0.5743]], "relaxed_in": "r²SCAN", "starting_structure": "a measured one from the Crystallography Open Database"}, "notes_on_the_results": {"notes": ["DFT+DMFT of the paramagnet at 600 K, by w2dynamics and TRIQS on Quantum ESPRESSO's PBEsol bands without spin. A fixed U, from linear response in other compounds, acts on the p shells: 3 eV on I and 8 eV on O. The d shells have U from linear response and J at 70% of the free atom's: 5.6 and 0.64 eV for V.", "The paramagnet is an insulator, with a gap of 1.9 eV, where the bands have a gap of 1.7 eV. In their nearest 0.5 eV, the main bodies of states are 3% V d on the filled side and 83% V d on the empty one.", "V's d shell holds 2.55 electrons with its share of the bonds (2.77 in the bands), and that number fluctuates by ±0.99. Electrons in each orbital: 0.38; 0.52; 0.54; 0.54; 0.57.", "V's moment is 1.47 μB at any instant, as a root mean square along one axis, and 0.02 μB of that lasts rather than being screened. Its d states peak at about −4.7, +2.0, +3.3 and +4.3 eV from the middle of the gap. Peaks that lie over 1 eV away are rough, and may merge. A broad band may give none, though it holds many states. The gap is found from a self-energy that is continued from imaginary frequencies, so gaps that differ by under about 0.4 eV may differ only by noise."]}, "run_times": {"this_calculation": ["Quantum ESPRESSO, DFPT@PBEsol linear-response Hubbard U with its ground state (38 atoms, 1 perturbed atom, coarse k- and q-meshes): 23 min on 16 vCPUs (Intel Xeon)."]}}